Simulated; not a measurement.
{"formula": "SnTa3S6", "space_group": "P6_3/mcm", "property": "band gap", "method": {"name": "HSE06, without phonons or spin–orbit coupling, but for the values that name the coupling", "program": "dft", "known_error": "In our tests HSE06 closed several narrow gaps, of up to 0.3 eV, and an optical one of 0.75 eV. A zero can also be false where the real crystal has a lower symmetry."}, "notes": ["The calculation keeps the crystal's symmetry, so it could miss a gap that needs orbitals or charges to order, or atoms to pair."], "structure": {"cell": {"a": 5.791, "c": 14.584}, "sites": [["Sn", "2b", 0, 0, 0], ["Ta", "2a", 0, 0, 0.25], ["Ta", "4c", "1/3", "2/3", 0.25], ["S", "12k", 0.3351, 0, 0.1436]], "relaxed_in": "r²SCAN", "starting_structure": "a calculated one from the Materials Project"}, "values": {"band_gap_eV": 0.0, "band_gap_with_spin_orbit_eV": 0.0}, "ground_state": {"method": "r²SCAN", "program": "dft", "energy_above_hull_meV_per_atom": 0, "band_gap_eV": 0.0, "band_gap_with_spin_orbit_eV": 0.0, "magnetic_order": "none"}, "notes_on_the_results": {"notes": ["When HSE06 is made self-consistent with spin–orbit coupling, there is still no gap."]}, "run_times": {"this_property": ["HSE06 single point with band energies (20 atoms, 50 k-points, bands at 4 k-points): 2.2 min on 16 vCPUs (AMD EPYC).", "HSE06 single point (20 atoms, 50 k-points): 1.9 min on 16 vCPUs (AMD EPYC).", "r²SCAN+SOC single point with band energies (20 atoms, 108 k-points, with a search for the band edges over many further k-points): 13 s on 16 vCPUs (AMD EPYC).", "HSE06+SOC single point with band energies (20 atoms, 50 k-points, bands at 1 k-point): 16 min on 16 vCPUs (AMD EPYC).", "Together these used 5.4 vCPU-hours."]}}